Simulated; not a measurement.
{"guest": "Ir", "face": "hexagonal MoSi₂(10-11)", "about": "Ir in place of Mo, from the face inwards. That bears on whether it gathers at the face of a growing film of MoSi2, or is buried in it. The face was cut from the crystal with a = 4.61, c = 6.60 Å, with Si outermost.", "method": "Plane-wave PAW DFT in VASP 6.6.1, with its usual datasets at 450 eV. rev-vdW-DF2 made the structures, from the proposals of the learned potential PET-MAD. RPBE, BEEF-vdW and r²SCAN+rVV10 are single points on those, with all lengths scaled to each one's own lattice. The face is an ideal one, in a small cell with no other defect, and energies are electronic unless they say otherwise. The slab is Mo18Si40, 10.2 Å thick with its lowest 18 atoms held, in a cell of 0.71 nm² by 23.8 Å. Its k-mesh is 3×3 for structures and 4×4 shifted for energies, which are extrapolated from a Gaussian smearing of 0.2 eV, and have a dipole correction. The slab's runs have no spin, and each state was tested for a magnet from one start in rev-vdW-DF2. Against rev-vdW-DF2's, lengths are +0.5% in RPBE, +0.0% in BEEF-vdW, -0.5% in r²SCAN+rVV10. The guest is counted from solid Ir, and the atom that it replaces from solid Mo, which needn't be in equilibrium with this compound.", "search": "One Mo atom was replaced in each of 4 of its planes. At each site, PET-MAD relaxed 32 starts up to 1.5 Å off the site, and DFT the lowest one or two that stayed within 2.4 Å of it and left the other atoms on theirs. Any structure in which whole planes of the film had slid was set aside, even if lower, since these values are for the unfaulted film. The guest may be lower between the atoms, on top of the face, or where a neighbour has filled the site, none of which is sought here, and nor is any barrier.", "known_errors": ["Our check against measurements, mostly quoted ones, had only lone atoms in pure metals, with no halogen and only two on a lattice site. It added the interstitials' zero-point energies. For the deepest H's energy against the enthalpy of solution in the bulk, in 14 cases (H), rev-vdW-DF2 was off by a mean 0.11 eV (24% of their mean size), and by 21% in the changes between them, which met our mark. The first figure is 42% in RPBE, 52% in BEEF-vdW and 23% in r²SCAN+rVV10. For the face's state against the deepest, beside the enthalpy of segregation, in 15 cases (C, S, Si and H), rev-vdW-DF2 was off by a mean 0.29 eV (23% of their mean size), and by 56% in the changes between them, which missed our mark. The first figure is 25% in RPBE, 25% in BEEF-vdW and 30% in r²SCAN+rVV10. Those on a lattice site were off by 0.70 eV (50%) and 0.75 eV (79%), against measurements that we had marked beforehand as weak.", "In random samples, the differences between a case's states and tops moved by a mean 0.01 eV (1% of their mean size) and at most 0.10 eV, in 174 cases, with two more k-points each way in rev-vdW-DF2. Lone atoms' formation energies then moved by a mean 0.01 eV (1% of their mean size) and at most 0.14 eV, in 171 cases. The Bader charges' grid wasn't tested.", "Our DFT code, a second code with its own datasets, differed on the energies between states and tops by a mean 0.02 eV (1% of their mean size) and at most 0.14 eV, in 122 cases, and in r²SCAN+rVV10 by a mean 0.02 eV (1% of their mean size) and at most 0.15 eV, in 122 cases. It didn't repeat the formation energies.", "On lattice sites, a larger slab moved those differences in rev-vdW-DF2 by a mean 0.11 eV (13% of their mean size) and at most 0.53 eV, in 18 cases, and the formation energies by a mean 0.09 eV (5% of their mean size) and at most 0.59 eV, in 20 cases.", "Between the atoms, a larger slab moved those differences in rev-vdW-DF2 by a mean 0.08 eV (4% of their mean size) and at most 0.37 eV, in 9 cases, and the formation energies by a mean 0.05 eV (4% of their mean size) and at most 0.20 eV, in 9 cases.", "With three times the starts, on the same potential, 1 of 119 states and 1 of 15 tops were new or over 0.05 eV lower."], "sites": [{"site_under_the_outermost_atoms_Å": 1.2, "the_guest_lies": "in the site", "formation_energy_eV": {"rev-vdW-DF2": -0.28, "RPBE": -0.32, "BEEF-vdW": -0.3, "r²SCAN+rVV10": -0.38, "range": "0.10 eV, 31% of their mean size", "signs": "agree"}, "energy_over_that_at_4.6_Å_eV": {"rev-vdW-DF2": -0.91, "RPBE": -0.9, "BEEF-vdW": -0.93, "r²SCAN+rVV10": -0.98, "range": "0.08 eV, 9% of their mean size", "signs": "agree"}, "in_rev-vdW-DF2": {"move_off_the_site_Å": 0.13, "height_over_the_clean_face's_outermost_atoms_Å": -1.33, "nearest_neighbours_Å": {"Si": [2.45, 2.54, 2.57, 2.57, 2.6, 2.64, 2.65, 2.76]}, "bader_charge_e": -1.31, "largest_move_of_a_film_atom_Å": 0.12, "it_and_its_neighbours_Å": "Ir 0.00 0.00 -1.33; Si -1.13 -0.35 -3.47; Si -2.41 -0.70 -0.97; Si 1.42 0.44 -3.42; Si 1.78 1.68 -0.54; Si 0.04 2.43 -2.25; Si 1.37 -2.05 -2.27; Si -1.29 1.89 0.00; Si 0.02 -2.44 -0.03"}}, {"site_under_the_outermost_atoms_Å": 1.7, "the_guest_lies": "in the site", "formation_energy_eV": {"rev-vdW-DF2": 0.06, "RPBE": 0.04, "BEEF-vdW": 0.09, "r²SCAN+rVV10": 0.03, "range": "0.06 eV, of values near zero", "signs": "too near zero to tell"}, "energy_over_that_at_4.6_Å_eV": {"rev-vdW-DF2": -0.56, "RPBE": -0.54, "BEEF-vdW": -0.54, "r²SCAN+rVV10": -0.57, "range": "0.03 eV, 5% of their mean size", "signs": "agree"}, "in_rev-vdW-DF2": {"move_off_the_site_Å": 0.27, "height_over_the_clean_face's_outermost_atoms_Å": -1.93, "nearest_neighbours_Å": {"Si": [2.45, 2.52, 2.53, 2.55, 2.56, 2.64, 2.66, 2.9]}, "bader_charge_e": -1.3, "largest_move_of_a_film_atom_Å": 0.26, "it_and_its_neighbours_Å": "Ir 0.00 0.00 -1.93; Si -1.85 0.67 -3.39; Si 1.32 -2.00 -2.71; Si -1.77 -1.79 -2.18; Si 0.03 2.41 -2.78; Si 1.38 0.35 -4.06; Si 1.20 1.37 -0.02; Si -1.24 1.89 -0.53; Si 2.60 -0.48 -0.74"}}, {"site_under_the_outermost_atoms_Å": 2.4, "the_guest_lies": "in the site", "formation_energy_eV": {"rev-vdW-DF2": -0.02, "RPBE": -0.06, "BEEF-vdW": -0.01, "r²SCAN+rVV10": -0.1, "range": "0.09 eV, of values near zero", "signs": "too near zero to tell"}, "energy_over_that_at_4.6_Å_eV": {"rev-vdW-DF2": -0.64, "RPBE": -0.64, "BEEF-vdW": -0.64, "r²SCAN+rVV10": -0.71, "range": "0.07 eV, 11% of their mean size", "signs": "agree"}, "in_rev-vdW-DF2": {"move_off_the_site_Å": 0.15, "height_over_the_clean_face's_outermost_atoms_Å": -2.48, "nearest_neighbours_Å": {"Si": [2.49, 2.53, 2.56, 2.57, 2.58, 2.63, 2.65, 2.65, 2.98], "Mo": [3.02]}, "bader_charge_e": -1.28, "largest_move_of_a_film_atom_Å": 0.38, "it_and_its_neighbours_Å": "Ir 0.00 0.00 -2.48; Si -1.20 -1.55 -4.01; Si 1.31 0.40 -4.60; Si -2.49 0.53 -2.75; Si 1.29 -2.01 -3.43; Si 2.45 0.76 -2.22; Si -0.07 2.46 -3.40; Si -1.25 -0.17 -0.15; Si 1.08 0.31 -0.08; Si -0.01 -2.52 -0.90; Mo -1.18 0.88 -5.12"}}, {"site_under_the_outermost_atoms_Å": 4.6, "the_guest_lies": "in the site", "formation_energy_eV": {"rev-vdW-DF2": 0.62, "RPBE": 0.58, "BEEF-vdW": 0.63, "r²SCAN+rVV10": 0.6, "range": "0.05 eV, 8% of their mean size", "signs": "agree"}, "in_rev-vdW-DF2": {"move_off_the_site_Å": 0.1, "height_over_the_clean_face's_outermost_atoms_Å": -4.64, "nearest_neighbours_Å": {"Si": [2.56, 2.56, 2.6, 2.64, 2.66, 2.67, 2.68, 2.68, 2.88, 2.94], "Mo": [3.1]}, "bader_charge_e": -1.15, "largest_move_of_a_film_atom_Å": 0.13, "it_and_its_neighbours_Å": "Ir 0.00 0.00 -4.64; Si -1.18 -0.29 -6.89; Si 1.76 1.75 -3.99; Si -2.50 -0.72 -4.55; Si 1.31 0.45 -6.89; Si 1.33 -2.04 -5.73; Si -0.03 2.44 -5.72; Si 1.78 -0.59 -2.73; Si -0.09 -2.36 -3.37; Si -1.42 2.13 -3.33; Si -1.42 -0.36 -2.09; Mo 3.05 -0.23 -5.14"}}], "run_times": ["rev-vdW-DF2 single points on a crystal at several volumes in VASP, 3 runs (1 to 9 atoms): 353 to 502 s each on 16 vCPUs (AMD EPYC, Intel Xeon).", "RPBE single points on a crystal at several volumes in VASP, 3 runs (1 to 9 atoms): 25 to 166 s each on 16 vCPUs (AMD EPYC, Intel Xeon).", "BEEF-vdW single points on a crystal at several volumes in VASP, 3 runs (1 to 9 atoms): 226 to 733 s each on 16 vCPUs (AMD EPYC, Intel Xeon).", "r²SCAN+rVV10 single points on a crystal at several volumes in VASP, 3 runs (1 to 9 atoms): 80 to 584 s each on 16 vCPUs (AMD EPYC).", "a search with the learned potential PET-MAD, 5 runs (58 atoms): 38 to 66 s each on 16 vCPUs (AMD EPYC, Intel Xeon).", "rev-vdW-DF2 relaxation of a slab in VASP, with the learned potential PET-MAD choosing the steps, 7 runs (58 atoms): 328 to 991 s each on 16 vCPUs (AMD EPYC, Intel Xeon).", "rev-vdW-DF2 single point on a slab in VASP, with Bader's charges by critic2, 5 runs (58 atoms): 337 to 616 s each on 16 vCPUs (AMD EPYC, Intel Xeon).", "RPBE, BEEF-vdW and r²SCAN+rVV10 single points on a slab in VASP, 5 runs (58 atoms): 1,226 to 2,239 s each on 16 vCPUs (AMD EPYC).", "rev-vdW-DF2 test for spin in VASP, 5 runs (58 atoms): 704 to 1,135 s each on 16 vCPUs (AMD EPYC, Intel Xeon)."]}